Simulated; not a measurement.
{"formula": "CsCd2InCl6", "space_group": "Cmcm", "property": "orbital make-up of the electronic states", "method": {"name": "r²SCAN+rVV10, with Löwdin's projections of the states", "program": "our DFT code", "known_error": "In our tests on 61 crystals, our DFT code and VASP agreed within 0.05 eV on a centre and 1 point on a share nine times in ten, but another choice of orbitals often changes a share by 10 to 60% of itself, and typically moves a centre by 0.1 eV, or by 0.3 for an early metal's d and 0.7 for a metal's p."}, "notes": ["Our DFT code projects the states on free atoms' orbitals, made orthogonal by Löwdin's method, and our own script averages over energy, so counts and shares are approximate.", "A shell's centre is the mean energy of the middle 80% of its filled states, over all its element's atoms, and its marks are the means around their 10% and 90% points. Its count includes its share of the bonds, so a formally empty shell has one too.", "In our tests against measurement (in arXiv:1505.05245 and arXiv:2007.11150), r²SCAN put the d states of Zn and Cd 1.6 to 3.2 eV too high.", "Energies are from the valence-band top, and states are counted down to −17 eV. A shell may have gaps between its marks, so its centre is a mean and needn't be a level. Weight in a distant band can pull a mark far out, and the centre too.", "The shares of the highest filled and the lowest empty state are means over any states that are degenerate with them. Those within 0.3 eV can differ, since a flatter band nearby can outweigh that state.", "The empty d shell of Cs isn't projected on, so the other atoms' shares take in part of that weight.", "These states are calculated without spin–orbit coupling, which would split Cs 5p and In 5p.", "The remaining notes are on the crystal's structure and ground state.", "The gap of a halide in r²SCAN+rVV10 is typically 25 to 35% too narrow, by our tests."], "caution": "Some of these results are doubtful; see the notes after them.", "values": {"filled_shells": {"Cs 5p": {"electrons_per_atom": 6.0, "centre_eV": -6.91, "lower_mark_eV": -7.3, "upper_mark_eV": -6.0}, "Cd 4d": {"electrons_per_atom": 10.0, "centre_eV": -7.8, "lower_mark_eV": -8.0, "upper_mark_eV": -7.4}, "In 5s": {"electrons_per_atom": 1.9, "centre_eV": -1.77, "lower_mark_eV": -4.4, "upper_mark_eV": -0.1}, "In 5p": {"electrons_per_atom": 0.8, "centre_eV": null, "lower_mark_eV": null, "upper_mark_eV": -1.9}, "Cl 3p": {"electrons_per_atom": 5.6, "centre_eV": -2.37, "lower_mark_eV": -4.2, "upper_mark_eV": -1.4}}, "shares_within_0.3_eV_of_the_valence_band_top_percent": {"In 5s": 50, "Cl 3p": 46, "In 5p": 1, "the rest": 3}, "shares_within_0.3_eV_of_the_conduction_band_bottom_percent": {"Cl 3p": 23, "In 5s": 3, "In 5p": 3, "Cd 4d": 1, "the rest": 71}, "shares_of_the_highest_filled_state_percent": {"In 5s": 49, "Cl 3p": 48, "Cd 4d": 1, "the rest": 2}, "shares_of_the_lowest_empty_state_percent": {"Cl 3p": 24, "In 5s": 5, "Cd 4d": 1, "the rest": 70}}, "structure": {"cell": {"a": 16.786, "b": 11.295, "c": 5.699}, "sites": [["Cs", "4c", 0, 0.1254, 0.25], ["Cd", "8g", 0.2482, 0.3755, 0.25], ["In", "4c", 0, 0.6183, 0.25], ["Cl", "8g", 0.103, 0.3864, 0.25], ["Cl", "8g", 0.1071, 0.8616, 0.25], ["Cl", "8g", 0.2451, 0.1243, 0.25]], "relaxed_in": "r²SCAN+rVV10", "starting_structure": "a calculated one from the Alexandria database"}, "ground_state": {"method": "r²SCAN+rVV10", "program": "our DFT code", "energy_above_hull_meV_per_atom": 67, "magnetic_order": "none"}, "notes_on_the_results": {"notes": ["Part of In 5p lies far down, among the s bands, which pull its lower mark down to −14.8 eV, and can pull its centre too, which comes out at −5.28 eV, so neither is given as a value.", "The highest energy at which Cs 5p holds most of the states is −6.65 eV, and the next band begins 1.65 eV above that.", "The rest of the states lies in shells that aren't named, such as most elements' outer s, or in no orbital, as between the atoms. At the conduction-band bottom it is so large that the named shells are a poor description. Most metals' empty p shells aren't projected on, so their neighbours' counts and shares take in part of that weight.", "The remaining notes are on the crystal's structure and ground state.", "The crystal's relaxation began in space group C2/c with 20 atoms in the primitive cell, and ended within 0.03 Å of the higher symmetry of space group Cmcm."]}, "run_times": {"this_property": ["Our DFT code, r²SCAN+rVV10 single point with density of states (20 atoms, 45 k-points, 360-point k-mesh for the density of states): 31 s on 16 vCPUs (AMD EPYC)."]}}